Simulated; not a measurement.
{"formula": "Sr3CdIrO6", "space_group": "R-3c", "property": "Raman spectrum", "method": {"name": "harmonic modes at Γ, from force constants by displacements in r²SCAN", "program": "The DFT code, with our own scripts for the modes and their symmetries", "known_error": "In our tests on 11 magnets with a gap, ten of them with a U, half of 62 measured Raman lines were met within 1.2%, and nine in ten within 3.8%."}, "notes": ["Only a few kinds of bond are examined in naming a mode's motion, so it may also stretch others.", "The magnetic order has less symmetry than the atoms, and the modes are averaged over its domains, so any splitting that it causes is left out.", "Scattering by magnons is left out.", "The k-points can move a metal's low modes far: in our tests a denser mesh raised one by half in one metal, and made a large imaginary one real in another.", "The values leave out spin–orbit coupling.", "The remaining notes are on the crystal's structure and ground state.", "The ground state's two gaps alone don't show whether spin–orbit coupling has inverted the bands.", "The magnetic orders were compared without spin–orbit coupling, which is strong on Ir, and can change which is lowest.", "r²SCAN can choose the wrong magnetic order, or give one to a crystal that really has none."], "caution": "The crystal's structure or ground state is in some doubt; see the notes after the results.", "values": {"lines_allowed_by_symmetry": 14, "strongest_line_cm-1": null, "strongest_line_percent_of_area": null, "strongest_line_efficiency_1e-9_per_cm_per_sr": null, "total_efficiency_1e-9_per_cm_per_sr": null, "lines": [{"frequency_cm-1": 84, "symmetry": "Eg", "kinetic_energy_and_motion": "Cd 80%"}, {"frequency_cm-1": 117, "symmetry": "A1g", "kinetic_energy_and_motion": "Sr 99%"}, {"frequency_cm-1": 119, "symmetry": "Eg", "kinetic_energy_and_motion": "Sr 97%"}, {"frequency_cm-1": 153, "symmetry": "Eg", "kinetic_energy_and_motion": "Sr 94%"}, {"frequency_cm-1": 177, "symmetry": "Eg", "kinetic_energy_and_motion": "Sr 93%"}, {"frequency_cm-1": 231, "symmetry": "A1g", "kinetic_energy_and_motion": "O 100%; turns IrO₆ groups"}, {"frequency_cm-1": 231, "symmetry": "Eg", "kinetic_energy_and_motion": "O 98%; turns IrO₆ groups"}, {"frequency_cm-1": 248, "symmetry": "Eg", "kinetic_energy_and_motion": "O 93%; turns IrO₆ groups"}, {"frequency_cm-1": 323, "symmetry": "Eg", "kinetic_energy_and_motion": "O 99%; bends IrO₆ groups"}, {"frequency_cm-1": 362, "symmetry": "Eg", "kinetic_energy_and_motion": "O 100%; bends IrO₆ groups"}, {"frequency_cm-1": 429, "symmetry": "A1g", "kinetic_energy_and_motion": "O 100%; bends IrO₆ groups"}, {"frequency_cm-1": 515, "symmetry": "Eg", "kinetic_energy_and_motion": "O 100%; stretches Ir–O antisymmetrically"}, {"frequency_cm-1": 546, "symmetry": "Eg", "kinetic_energy_and_motion": "O 99%; stretches Ir–O antisymmetrically"}, {"frequency_cm-1": 604, "symmetry": "A1g", "kinetic_energy_and_motion": "O 100%; stretches Ir–O symmetrically"}], "optical_modes_by_where_symmetry_allows_them": {"Raman": "4A1g + 10Eg", "infrared": "6A2u + 11Eu", "neither Raman nor infrared": "5A1u + 6A2g"}}, "structure": {"cell": {"a": 9.629, "c": 11.688}, "sites": [["Sr", "18e", 0.3625, 0, 0.25], ["Cd", "6a", 0, 0, 0.25], ["Ir", "6b", 0, 0, 0], ["O", "36f", 0.0215, 0.1776, 0.3946]], "relaxed_in": "r²SCAN", "starting_structure": "a calculated one from the Materials Project"}, "ground_state": {"method": "r²SCAN", "program": "dft", "energy_above_hull_meV_per_atom": 0, "magnetic_order": "ferromagnetic", "kind_of_order_is_decided_in_this_method": false}, "notes_on_the_results": {"notes": ["The lines' areas aren't calculated. The DFT code gives a magnet's only in a GGA, and in PBEsol without a U this one has no gap, or almost none.", "A separate calculation of its harmonic spectrum, by frozen waves, found no imaginary mode at its own wavevectors.", "The remaining notes are on the crystal's structure and ground state.", "The magnetic order is undecided, since the lowest states are too close to rank with confidence.", "A distortion to a lower symmetry strains the crystal by up to 0.9% and shifts atoms by up to 0.04 Å, which is averaged out in the structure that is given.", "Without a U, the gap in r²SCAN of a compound with moments on an open d shell can be several times too narrow."]}, "run_times": {"this_property": ["r²SCAN finite-difference Γ-point phonons with their ground state (22 atoms, 288 k-points, spin-polarised): 2.2 h on 16 vCPUs (Intel Xeon).", "PBEsol single point (22 atoms, 32 k-points, spin-polarised): 28 s on 4 vCPUs (Intel Xeon).", "Together these used 35 vCPU-hours."]}}